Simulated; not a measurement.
{"formula": "CoMn2O6", "space_group": "C2/m", "property": "lattice thermal conductivity", "of": {"temperature_K": 600}, "method": {"name": "the phonons' Boltzmann equation with three-phonon, four-phonon and isotope scattering but none by spins, and wave-like tunnelling between branches, on forces from r²SCAN+U+rVV10", "program": "The DFT code, phono3py 4.13 and FourPhonon 1.3, with our own scripts for the force constants", "known_error": "In our test of r²SCAN+rVV10 near 300 K on 14 crystals of layers or chains, and none of molecules, it was typically a factor of 1.4 from the measured value, and mostly too high. None of those was a metal or a magnet, or held hydrogen."}, "notes": ["The conductivity is a mean over directions, for the perfect lattice as it is at 0 K, whether or not that survives to this temperature.", "The force constants were fitted to the forces in 158 randomly displaced supercells, with Born charges found by perturbation theory with PBEsol+U, on the crystal as relaxed in that, with a U of 3.32 eV on Co and 3.9 eV on Mn.", "Across weak bonds the value is the least sure: in three layered crystals, other random supercells moved it by 11 to 24%, and the ratio of the best direction to the worst by up to 37%.", "The forces are those of the ferromagnetic state that was calculated, at 0 K. Heat that the spins carry is left out, and so is their scattering of phonons. That scattering would lower the lattice's part, above all where the spins are disordered. In our test at 300 K, MnF₂, MnO and MnTe, and NiO and Fe₂O₃ with a U, came out at 0.7 to 1.4 times their measured conductivities, but Cr₂O₃ at 3.4 times.", "The strongest bonds set the cubic forces' share, which says little of a loosely held atom.", "The carriers' medians are weighted by the heat that each mode carries, and that of the free path needn't be the product of the other two. These medians follow whichever modes still carry the heat, so more scattering can raise them.", "The carriers' speed along a direction is only its part that way, and the figures that name no direction are of the mean.", "Branches are counted from the lowest at each wavevector.", "The phonons' mesh has 918 wavevectors, and a listed mode's share of the heat is that of all its equivalent wavevectors together. The modes nearest Γ also stand for the longer waves that the mesh misses, so their shares, and those of the lowest frequencies, depend on the mesh.", "Tunnelling between branches is in the conductivity, and is left out of the shares of the heat and of the medians.", "The grains' walls are taken to scatter every phonon. The values by axis within one grain include tunnelling.", "The crystal is taken as perfectly ordered, and any mixing of its elements on one kind of site, as in a solid solution, would usually lower the conductivity, and greatly if their masses differ widely.", "An element's sites are numbered in the order in which the structure lists them.", "The heat capacity and the diffusivity too are the vibrations' alone.", "Wavevectors q are in the reciprocal axes of the conventional cell.", "The remaining notes are on the crystal's structure and ground state.", "In our tests on oxides, the gap in r²SCAN with a U missed measured ones by 0.5 eV on average, and was about as often too wide as too narrow.", "r²SCAN+U+rVV10 can choose the wrong magnetic order, or give one to a crystal that really has none."], "caution": "The crystal's structure or ground state is in some doubt; see the notes after the results.", "values": {"conductivity_W_per_m_K": 46, "conductivity_by_axis_W_per_m_K": {"a": 31, "b": 72, "c": 24}, "principal_conductivities_W_per_m_K": [2.2, 63, 72], "isotopically_pure_conductivity_W_per_m_K": 46, "conductivity_in_100_nm_grains_W_per_m_K": 31, "conductivity_by_axis_within_one_100_nm_grain_W_per_m_K": {"a": 20, "b": 49, "c": 16}, "frequency_below_which_heat_is_carried_in_100_nm_grains_cm-1": {"50%": 177, "90%": 332}, "percent_of_heat_by_the_lowest_three_branches_in_100_nm_grains": 44, "lattice_thermal_diffusivity_mm2_per_s": 13, "isochoric_heat_capacity_MJ_per_m3_K": 3.62, "heat_carriers": {"median_free_path_nm": 32, "median_speed_km_per_s": 5.2, "median_lifetime_ps": 6.3, "percent_of_heat_capacity_that_carries_half_the_heat": 4.6}, "heat_carriers_along_the_best_direction": {"median_speed_km_per_s": 4.5, "median_lifetime_ps": 5.7, "percent_of_heat_capacity_that_carries_half_the_heat": 3.3}, "heat_carriers_along_the_worst_direction": {"median_speed_km_per_s": 1.7, "median_lifetime_ps": 19, "percent_of_heat_capacity_that_carries_half_the_heat": 0.24}, "frequency_below_which_heat_is_carried_cm-1": {"50%": 151, "90%": 312}, "percent_of_heat_by_frequency_cm-1": {"0 to 50": 10, "50 to 100": 21, "100 to 150": 18, "150 to 200": 18, "200 to 250": 12, "250 to 300": 10, "300 to 350": 6, "350 to 400": 3, "over 400": 3}, "percent_of_heat_by_branch": {"1": 12, "2": 20, "3": 21, "4": 12, "5": 11, "6": 9, "7 to 27": 16}, "modes_that_carry_the_most_heat": [{"branch": 3, "at": "q = (1/3, 1/17, −1/9)", "equivalent_wavevectors": 4, "frequency_cm-1": 68, "speed_km_per_s": 8.2, "lifetime_ps": 27, "percent_of_heat": 1.4}, {"branch": 3, "at": "q = (0, 0, 1/9)", "equivalent_wavevectors": 2, "frequency_cm-1": 45, "speed_km_per_s": 8.4, "lifetime_ps": 48, "percent_of_heat": 1.3}, {"branch": 3, "at": "q = (1/3, 1/17, 0)", "equivalent_wavevectors": 4, "frequency_cm-1": 88, "speed_km_per_s": 8.4, "lifetime_ps": 20, "percent_of_heat": 1.2}, {"branch": 3, "at": "q = (0, 1/17, 1/9)", "equivalent_wavevectors": 4, "frequency_cm-1": 74, "speed_km_per_s": 8.5, "lifetime_ps": 24, "percent_of_heat": 1.2}, {"branch": 3, "at": "q = (0, 1/17, 0)", "equivalent_wavevectors": 2, "frequency_cm-1": 61, "speed_km_per_s": 8.7, "lifetime_ps": 40, "percent_of_heat": 1.2}, {"branch": 3, "at": "q = (1/3, 0, 0)", "equivalent_wavevectors": 2, "frequency_cm-1": 65, "speed_km_per_s": 8.4, "lifetime_ps": 24, "percent_of_heat": 1.0}, {"branch": 2, "at": "q = (1/3, 0, −1/9)", "equivalent_wavevectors": 2, "frequency_cm-1": 26, "speed_km_per_s": 5.5, "lifetime_ps": 58, "percent_of_heat": 0.9}, {"branch": 2, "at": "q = (0, 0, 1/9)", "equivalent_wavevectors": 2, "frequency_cm-1": 27, "speed_km_per_s": 5.2, "lifetime_ps": 81, "percent_of_heat": 0.9}], "heat_capacity_weighted_anharmonic_linewidth_percent_of_frequency": 0.8, "cubic_forces_at_classical_thermal_displacements_percent_of_harmonic": 18, "four_phonon_percent_of_heat_carrying_phonons_scattering": 8, "tunnelling_percent_of_conductivity": 1}, "structure": {"cell": {"a": 12.002, "b": 2.852, "c": 5.5, "beta": 100.34}, "sites": [["Co", "2a", 0, 0, 0], ["Mn", "4i", 0.3341, 0, 0.6689], ["O", "4i", 0.1577, 0, 0.1003], ["O", "4i", 0.1737, 0, 0.5622], ["O", "4i", 0.4931, 0, 0.774]], "relaxed_in": "r²SCAN+U+rVV10 (U = 2.3 eV on Co and 1.7 eV on Mn)", "starting_structure": "a calculated one from the Alexandria database"}, "ground_state": {"method": "r²SCAN+U+rVV10", "program": "dft", "energy_above_hull_meV_per_atom": 120, "magnetic_order": "ferromagnetic", "kind_of_order_is_decided_in_this_method": false}, "notes_on_the_results": {"notes": ["The direction of the lowest principal value lies 36° from c.", "The conductivity would be 12% higher without four-phonon scattering, and 14% lower in the relaxation-time approximation.", "Our own correction for the longest sound waves, which phono3py's mesh samples poorly, gives 6% of the conductivity.", "By the fitted force constants, the lowest optical mode at Γ is 148 cm⁻¹, with 67% of its kinetic energy on Mn and 33% on O (16% on O1 and 11% on O2); and the lowest mode of the waves that double the cell, at q = (1, 0, 1/2), is 38 cm⁻¹, with 42% of its kinetic energy on Mn, 35% on O (12% on O3 and 12% on O2) and 23% on Co. Under 40 cm⁻¹ the fit can be off by tens of cm⁻¹, and can hide a weak instability. A mode can be low because its atoms are heavy, so these shares needn't show which atom is held most loosely.", "A separate calculation of its harmonic spectrum, by frozen waves, found no imaginary mode at its own wavevectors.", "The remaining notes are on the crystal's structure and ground state.", "The magnetic order is undecided, since the lowest states are too close to rank with confidence.", "The gap depends on the order: in r²SCAN+U+rVV10 and on the same k-points, another state, with opposed spins and no net moment, has a gap that is 0.30 eV wider."]}, "run_times": {"this_property": ["Drawing of randomly displaced supercells: 2 s on 4 vCPUs (AMD EPYC).", "r²SCAN+U+rVV10 single point, 162 runs (spin-polarised): from 13 s (27 atoms, 18 k-points) to 62 s (45 atoms, 36 k-points) on 16 vCPUs (AMD EPYC), summing to 69 min.", "PBEsol+U single point, 4 runs (9 atoms, spin-polarised): from 9 s (60 k-points, light settings) to 14 s (120 k-points) on 4 vCPUs (AMD EPYC), summing to 43 s.", "PBEsol+U search for the lowest filling of the orbitals, 2 runs (9 atoms, 30 k-points, spin-polarised, light settings): 7 to 37 s each on 4 vCPUs (AMD EPYC).", "PBEsol+U relaxation, 2 runs (9 atoms, spin-polarised): 18 s (96 k-points, 2 steps) and 47 s (120 k-points, 11 steps) on 4 vCPUs (AMD EPYC).", "PBEsol+U relaxation (9 atoms, 405 k-points, spin-polarised, 2 steps): 13 s on 16 vCPUs (AMD EPYC).", "PBEsol+U single point with band energies (9 atoms, 405 k-points, bands at 182 k-points, spin-polarised): 14 s on 16 vCPUs (AMD EPYC).", "PBEsol+U single point with band energies (9 atoms, 405 k-points, bands at 60 k-points, spin-polarised): 39 s on 4 vCPUs (AMD EPYC).", "PBEsol+U DFPT permittivity and Born charges with their ground state (9 atoms, 160 k-points, further k-points of its own for the field's response, spin-polarised): 49 s on 16 vCPUs (AMD EPYC).", "phono3py and FourPhonon, phonon Boltzmann transport with three-phonon scattering and randomly sampled four-phonon processes, after a fit of force constants to given forces (9 atoms, 918 three-phonon q-points): 5.2 min on 16 vCPUs (AMD EPYC).", "Together these used 20 vCPU-hours."]}}